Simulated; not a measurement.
{"formula": "Ta2Se", "space_group": "P4/nmm", "property": "pair of antisites", "of": {"defect": "Se and Ta on each other's sites", "charge": 0}, "method": {"name": "r²SCAN+rVV10 supercell, relaxed in a fixed cell", "program": "dft", "known_error": "It wasn't checked against measurement; in seven tests a larger cell changed it by up to 0.34 eV, and may change it by more where the two atoms aren't neighbours or leave their sites."}, "notes": ["Two nearby atoms of unlike elements, from among Se and Ta, were exchanged in a supercell of 48 atoms that repeats every 9.5 Å, and all atoms were relaxed in the fixed cell.", "An element's sites are numbered in the order in which the structure lists them.", "The values leave out spin–orbit coupling."], "caution": "The crystal's structure or ground state is in some doubt; see the notes after the results.", "values": {"energy_to_exchange_two_nearby_atoms_eV": 3.42}, "structure": {"origin_choice": 2, "cell": {"a": 3.367, "c": 9.984}, "sites": [["Ta", "2c", 0.25, 0.25, 0.0763], ["Ta", "2c", 0.25, 0.25, 0.7605], ["Se", "2c", 0.25, 0.25, 0.3605]], "relaxed_in": "r²SCAN+rVV10", "starting_structure": "a measured one from the Crystallography Open Database"}, "ground_state": {"method": "r²SCAN+rVV10", "program": "dft", "energy_above_hull_meV_per_atom": 0, "magnetic_order": "none"}, "notes_on_the_results": {"notes": ["The cheapest pair is Se–Ta2 (2.67 Å), whose exchange takes 3.42 eV.", "The mean distance to the atoms that were nearest to each site goes from 2.70 to 2.81 Å with Ta on Se's site and from 2.78 to 2.79 Å with Se on Ta2's site. The distances that shorten by 0.4 Å or more, to under 3.6 Å, are 1 Se–Ta from 3.15 to 2.59 Å and 1 Se–Ta from 3.66 to 3.24 Å. One Se atom moves by 0.7 Å.", "A learned potential (PET-OMat) gave DFT its first guess, and found no other low minimum by pushing the atoms around this pair, leaving aside any in which it goes back. A further pair was relaxed only with that potential, which puts Se–Ta1 (2.84 Å) higher, though it can misrank them. The relaxation kept any symmetry that the pair has, which may be all that stops its atoms from going back.", "The remaining notes are on the crystal's structure and ground state.", "Learned potentials relaxed some other structures of this formula and put them higher, and DFT didn't calculate them, so one may still be lower."]}, "run_times": {"this_property": ["The learned potential PET-OMat, relaxations of a supercell with an antisite pair (48 atoms, 2 defect positions): 17 s on 16 vCPUs (Intel Xeon).", "r²SCAN+rVV10 relaxation in a fixed cell, 2 runs (48 atoms, 3×3×3 k-mesh): 10 min (5 steps) and 11 min (6 steps) on 16 vCPUs.", "r²SCAN+rVV10 single point, 3 runs (48 atoms): from 3.6 min to 4.6 min (both of those: 3×3×3 k-mesh, spin-polarised) on 16 vCPUs (AMD EPYC), summing to 12 min.", "r²SCAN+rVV10 single point, 2 runs (6 atoms): 5 s (216 k-points) and 21 s (1,200 k-points) on 4 vCPUs.", "Together these used 8.9 vCPU-hours.", "Its runs, timed or not, include those on the perfect crystal."]}}